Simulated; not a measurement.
{"formula": "Zn3BeSe4", "space_group": "I-42m", "property": "point defect", "of": {"defect": "interstitial H"}, "method": {"name": "DD-RSH-CAM supercell at one k-point, with the atoms held where r²SCAN left them after a search in PBEsol, and corrected for its size", "program": "VASP 6.6.1, with our DFT code for the band gap and the permittivities, and pydefect 0.10.1 for the correction", "known_error": "Hydrogen's levels were 0.13 eV from measured ones on average in eight semiconductors."}, "notes": ["Charges from +1 to −1 were calculated, in a supercell of 48 atoms whose images lie 10.4 Å apart. There, at one mean-value k-point, away from Γ, VASP relaxed ten defect structures with PBEsol, and then, with r²SCAN, the best at each charge that the defect held. A relaxation stops, often at its first step in the second functional, once it is predicted to gain under 4 meV more in the first or 8 meV in the second, and that gain is counted. One that runs out of steps may have up to 50 meV left. The size correction (after Kumagai and Oba) uses a static permittivity of 9.0 to 9.1 by axis.", "VASP then ran DD-RSH-CAM on four of the defect's structures and on the perfect cell, with the atoms held. Those are the states that were stable in r²SCAN or might become so, and the hybrid hasn't tested any other charge. The valence-band top is the perfect cell's highest level, moved by r²SCAN's step from its k-point to the true top, and the gap of 3.6 eV is DD-RSH-CAM's by our DFT code. DD-RSH-CAM's share of exact exchange falls from 100% at short range to 16% at long range, which is the inverse of the crystal's electronic permittivity, and is half way between at 0.4 Å.", "Only its likeliest places were calculated, so a lower one may have been missed. Only the nearest neighbours are listed, so longer bonds may be left out.", "The remaining notes are on the crystal's structure and ground state.", "The gap in r²SCAN is typically 20 to 30% too narrow, by our tests."], "structure": {"cell": {"a": 5.542, "c": 11.049}, "sites": [["Zn", "2a", 0, 0, 0], ["Zn", "4d", 0, 0.5, 0.25], ["Be", "2b", 0, 0, 0.5], ["Se", "8i", 0.2342, 0.2342, 0.3815]], "relaxed_in": "r²SCAN", "starting_structure": "a calculated one from the Alexandria database"}, "values": {"host_band_gap_eV": 3.59, "stable_charges": [1, -1], "transition_levels": [{"charges": "+1/-1", "above_valence_band_eV": 1.92, "below_conduction_band_eV": 1.68}]}, "ground_state": {"method": "r²SCAN", "program": "our DFT code", "energy_above_hull_meV_per_atom": 10, "magnetic_order": "none"}, "notes_on_the_results": {"notes": ["As the Fermi level rises through the gap, the defect's charge goes from +1 to −1. (+1/−1) lies 1.92 eV above the valence-band top and 1.68 eV below the conduction-band bottom. It takes more than one electron at once (negative U), and there the charge 0 lies 0.66 eV higher.", "Counting from the valence-band top, the study from r²SCAN's energies, in HSE06's gap of 3.0 eV, has (+1/−1) at 1.51 eV. That puts (+1/−1) 1.47 eV below HSE06's conduction-band bottom.", "At a charge of +1, it has 1 Se at 1.49 Å. At a charge of −1, it has 1 Be at 1.40 Å and 1 Zn at 1.95 Å, and one Be atom has moved 1.1 Å towards it."]}, "run_times": {"this_property": ["Our DFT code, r²SCAN DFPT permittivity and Born charges with their ground state (8 atoms, 5×5×5 k-mesh, further k-points of its own for the field's response): 10 s on 16 vCPUs (AMD EPYC).", "Our DFT code, RPA@r²SCAN dielectric matrix at one q-point with its ground state (8 atoms, 4 k-points, 708 empty bands, 150 eV screening cutoff): 11 s on 16 vCPUs (AMD EPYC).", "Our DFT code, DD-RSH-CAM single point (8 atoms, 75 k-points): 39 s on 16 vCPUs (AMD EPYC).", "Our DFT code, r²SCAN single point (8 atoms, 75 k-points): 7 s on 4 vCPUs (AMD EPYC).", "Our DFT code, HSE06 single point (8 atoms, 75 k-points): 23 s on 16 vCPUs (AMD EPYC).", "Our DFT code, r²SCAN single point with band energies (8 atoms, 147 k-points, bands at 4 k-points): 8 s on 4 vCPUs (AMD EPYC).", "Our DFT code, r²SCAN DFPT Γ-point phonons, permittivity and Born charges with their ground state (8 atoms, 5×5×5 k-mesh, further k-points of its own for the field's response): 26 s on 16 vCPUs (AMD EPYC).", "pydefect, finite-size charge corrections, 19 runs: 2 to 3 s each on 4 vCPUs (AMD EPYC), summing to 42 s.", "Its runs, timed or not, include those on the perfect crystal, and the semilocal search for the defect's structures."]}}